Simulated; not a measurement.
{"material": "amorphous Sr₀.₉Ta₀.₁O₁.₁₅ on 4H-SiC", "family": "amorphous insulators on GaN and silicon carbide", "design": {"channel": "4H-SiC", "host": "Sr", "guest": "Ta", "share": 0.1, "nitrogen": 0}, "what": "one periodic stack of amorphous Sr₀.₉Ta₀.₁O₁.₁₅ and 4H-SiC(0001), with two interfaces", "formula": "Sr39Ta4C120H24O61Si120", "method": "Quenched from the melt with the learned potential PET-MAD, and partly relaxed in r²SCAN with the channel's inner planes held. The barriers use this stack's line-up, HSE06 edges for the channel, and dielectric-dependent PBE0 edges for the vibrating glass. The channel is two mirrored halves, whose backs are capped with hydrogen and face each other across a gap.", "check_against_measurements": {"summary": "Barriers for holes were compared with 18 photoemission values from three groups, mostly of simple oxides on GaN. A change of insulator within one group's values was 0.63 eV off, against 1.03 eV for predicting no change, but among the metal oxides alone it was hardly better than predicting no change. Barriers for electrons failed the same check (1.6 eV off, no better than no change), and oxynitrides, the interface's own dipole and the other properties are unchecked.", "properties": {"barrier for holes": {"bar": "missed, with an error in a change of 0.63 eV, where 0.5 was allowed and predicting no change gives 1.03", "least_change_taken_as_resolved": "0.65 eV"}}, "failed": {"barrier for electrons": "an error in a change of 1.63 eV, against a bar of 0.50 and 1.60 for predicting no change"}}, "known_limit": "Against 12 measured cases on GaN and SiC, ten of this method's conduction edges were within about 0.8 eV, as often high as low. MgO's was about 3 eV too low, and that of an oxide of Al and Ti 1.5 eV too high. So a change in the barrier for electrons between insulators was no better than predicting none.", "caveats": ["By our own rule, a cell is partly crystallised if its cations' strongest Bragg peak is over half a perfect crystal's. Glassy ones have 0.15 to 0.4 of it, and some lie between.", "The hybrid's gaps of these glasses can miss those of real films by about 2 eV either way. Silica's is 9.9 eV against a measured 8.9 (Afanas'ev and Stesmans, 2000), and MgO's barriers on GaN are 2.3 eV for holes and 0.1 for electrons, against a measured 1.2 and 2.8 (Supardan and colleagues, 2019)."], "quench_ps": 13.8, "partly_crystallised": false, "strongest_bragg_peak_of_the_cations": 0.475, "barriers_ev": {"electrons": 0.511, "holes": 0.742}, "r2scan_gap_at_one_k_point_ev": 1.357, "largest_force_left_ev_angstrom": 0.422, "structure_from_learned_potential": {"lattice_angstrom": [[9.228, 5.328, 0.0], [-9.228, 5.328, 0.0], [0.0, 0.0, 51.812]], "sites_fractional": [["Si", 0.9988, 0.5061, 0.5305], ["Si", 0.1728, 0.8383, 0.5314], ["Si", 0.9973, 0.0069, 0.5308], ["Si", 0.1668, 0.3355, 0.5304], ["Si", 0.3392, 0.6665, 0.5301], ["Si", 0.3325, 0.1672, 0.5305], ["Si", 0.4995, 0.4982, 0.5307], ["Si", 0.6644, 0.8336, 0.5196], ["Si", 0.509, 0.0003, 0.5308], ["Si", 0.6678, 0.3355, 0.5312], ["Si", 0.8372, 0.6769, 0.5317], ["Si", 0.8316, 0.1698, 0.5189], ["C", 0.1695, 0.6682, 0.5182], ["C", 0.34, 0.0023, 0.5183], ["C", 0.1651, 0.1686, 0.5175], ["C", 0.3341, 0.4991, 0.5172], ["C", 0.4987, 0.8343, 0.5155], ["C", 0.5015, 0.334, 0.5178], ["C", 0.6674, 0.6674, 0.5171], ["C", 0.8324, 0.0016, 0.5152], ["C", 0.6652, 0.1696, 0.5161], ["C", 0.8328, 0.5056, 0.5182], ["C", 0.0035, 0.8403, 0.5185], ["C", 0.0001, 0.3372, 0.517], ["Si", 0.1668, 0.6671, 0.4813], ["Si", 0.3341, 0.0003, 0.4814], ["Si", 0.1673, 0.1668, 0.4811], ["Si", 0.3332, 0.4989, 0.4809], ["Si", 0.4979, 0.8331, 0.4793], ["Si", 0.4999, 0.3334, 0.4812], ["Si", 0.6665, 0.6651, 0.4799], ["Si", 0.8342, 1.0, 0.4784], ["Si", 0.6647, 0.1676, 0.4795], ["Si", 0.8334, 0.5019, 0.4813], ["Si", 0.0017, 0.8347, 0.4815], ["Si", 0.0013, 0.3355, 0.4797], ["C", 0.1667, 0.5, 0.4683], ["C", 0.3333, 0.8333, 0.4683], ["C", 0.1667, 1.0, 0.4683], ["C", 0.3333, 0.3333, 0.4683], ["C", 0.5, 0.6667, 0.4683], ["C", 0.5, 0.1667, 0.4683], ["C", 0.6667, 0.5, 0.4683], ["C", 0.8333, 0.8333, 0.4683], ["C", 0.6667, 1.0, 0.4683], ["C", 0.8333, 0.3333, 0.4683], ["C", 0.0, 0.6667, 0.4683], ["C", 0.0, 0.1667, 0.4683], ["Si", 0.1667, 0.5, 0.4317], ["Si", 0.3333, 0.8333, 0.4317], ["Si", 0.1667, 1.0, 0.4317], ["Si", 0.3333, 0.3333, 0.4317], ["Si", 0.5, 0.6667, 0.4317], ["Si", 0.5, 0.1667, 0.4317], ["Si", 0.6667, 0.5, 0.4317], ["Si", 0.8333, 0.8333, 0.4317], ["Si", 0.6667, 1.0, 0.4317], ["Si", 0.8333, 0.3333, 0.4317], ["Si", 0.0, 0.6667, 0.4317], ["Si", 0.0, 0.1667, 0.4317], ["C", 0.1667, 0.6667, 0.4195], ["C", 0.3333, 0.0, 0.4195], ["C", 0.1667, 0.1667, 0.4195], ["C", 0.3333, 0.5, 0.4195], ["C", 0.5, 0.8333, 0.4195], ["C", 0.5, 0.3333, 0.4195], ["C", 0.6667, 0.6667, 0.4195], ["C", 0.8333, 0.0, 0.4195], ["C", 0.6667, 0.1667, 0.4195], ["C", 0.8333, 0.5, 0.4195], ["C", 0.0, 0.8333, 0.4195], ["C", 0.0, 0.3333, 0.4195], ["Si", 0.1667, 0.6667, 0.3831], ["Si", 0.3333, 0.0, 0.3831], ["Si", 0.1667, 0.1667, 0.3831], ["Si", 0.3333, 0.5, 0.3831], ["Si", 0.5, 0.8333, 0.3831], ["Si", 0.5, 0.3333, 0.3831], ["Si", 0.6667, 0.6667, 0.3831], ["Si", 0.8333, 0.0, 0.3831], ["Si", 0.6667, 0.1667, 0.3831], ["Si", 0.8333, 0.5, 0.3831], ["Si", 0.0, 0.8333, 0.3831], ["Si", 0.0, 0.3333, 0.3831], ["C", 1.0, 0.5, 0.3711], ["C", 0.1667, 0.8333, 0.3711], ["C", 0.0, 0.0, 0.3711], ["C", 0.1667, 0.3333, 0.3711], ["C", 0.3333, 0.6667, 0.3711], ["C", 0.3333, 0.1667, 0.3711], ["C", 0.5, 0.5, 0.3711], ["C", 0.6667, 0.8333, 0.3711], ["C", 0.5, 1.0, 0.3711], ["C", 0.6667, 0.3333, 0.3711], ["C", 0.8333, 0.6667, 0.3711], ["C", 0.8333, 0.1667, 0.3711], ["Si", 1.0, 0.5, 0.3345], ["Si", 0.1667, 0.8333, 0.3345], ["Si", 0.0, 0.0, 0.3345], ["Si", 0.1667, 0.3333, 0.3345], ["Si", 0.3333, 0.6667, 0.3345], ["Si", 0.3333, 0.1667, 0.3345], ["Si", 0.5, 0.5, 0.3345], ["Si", 0.6667, 0.8333, 0.3345], ["Si", 0.5, 1.0, 0.3345], ["Si", 0.6667, 0.3333, 0.3345], ["Si", 0.8333, 0.6667, 0.3345], ["Si", 0.8333, 0.1667, 0.3345], ["C", 0.1667, 0.6667, 0.3224], ["C", 0.3333, 0.0, 0.3224], ["C", 0.1667, 0.1667, 0.3224], ["C", 0.3333, 0.5, 0.3224], ["C", 0.5, 0.8333, 0.3224], ["C", 0.5, 0.3333, 0.3224], ["C", 0.6667, 0.6667, 0.3224], ["C", 0.8333, 0.0, 0.3224], ["C", 0.6667, 0.1667, 0.3224], ["C", 0.8333, 0.5, 0.3224], ["C", 0.0, 0.8333, 0.3224], ["C", 0.0, 0.3333, 0.3224], ["H", 0.1667, 0.6667, 0.3017], ["H", 0.3333, 0.0, 0.3017], ["H", 0.1667, 0.1667, 0.3017], ["H", 0.3333, 0.5, 0.3017], ["H", 0.5, 0.8333, 0.3017], ["H", 0.5, 0.3333, 0.3017], ["H", 0.6667, 0.6667, 0.3017], ["H", 0.8333, 0.0, 0.3017], ["H", 0.6667, 0.1667, 0.3017], ["H", 0.8333, 0.5, 0.3017], ["H", 0.0, 0.8333, 0.3017], ["H", 0.0, 0.3333, 0.3017], ["Si", 0.0017, 0.4984, 0.9994], ["Si", 0.1576, 0.8214, 0.9987], ["Si", 0.0024, 0.9995, 0.9987], ["Si", 0.1697, 0.3363, 0.9976], ["Si", 0.339, 0.6709, 0.998], ["Si", 0.3322, 0.1668, 0.0039], ["Si", 0.4992, 0.5055, 0.9993], ["Si", 0.6697, 0.8402, 0.0003], ["Si", 0.5033, 0.0068, 0.9974], ["Si", 0.6672, 0.34, 0.9982], ["Si", 0.8334, 0.6686, 0.0086], ["Si", 0.8367, 0.1681, 0.9971], ["C", 0.1694, 0.6648, 0.0118], ["C", 0.3294, 0.9961, 0.0109], ["C", 0.166, 0.1681, 0.0119], ["C", 0.3342, 0.5029, 0.0118], ["C", 0.5018, 0.8387, 0.0115], ["C", 0.5, 0.3368, 0.0116], ["C", 0.666, 0.6691, 0.0127], ["C", 0.8374, 0.003, 0.0117], ["C", 0.6696, 0.1727, 0.0106], ["C", 0.8344, 0.5015, 0.0126], ["C", 0.0011, 0.8345, 0.0132], ["C", 0.0017, 0.3325, 0.0113], ["Si", 0.168, 0.6661, 0.048], ["Si", 0.3329, 0.9986, 0.0482], ["Si", 0.166, 0.1675, 0.0486], ["Si", 0.3326, 0.5004, 0.048], ["Si", 0.5001, 0.8349, 0.0479], ["Si", 0.4997, 0.3336, 0.0486], ["Si", 0.6654, 0.6673, 0.0495], ["Si", 0.8341, 0.0016, 0.048], ["Si", 0.6675, 0.1675, 0.0474], ["Si", 0.8337, 0.4988, 0.0493], ["Si", 0.0011, 0.8345, 0.0496], ["Si", 0.0006, 0.333, 0.0477], ["C", 0.1667, 0.5, 0.0606], ["C", 0.3333, 0.8333, 0.0606], ["C", 0.1667, 1.0, 0.0606], ["C", 0.3333, 0.3333, 0.0606], ["C", 0.5, 0.6667, 0.0606], ["C", 0.5, 0.1667, 0.0606], ["C", 0.6667, 0.5, 0.0606], ["C", 0.8333, 0.8333, 0.0606], ["C", 0.6667, 1.0, 0.0606], ["C", 0.8333, 0.3333, 0.0606], ["C", 0.0, 0.6667, 0.0606], ["C", 0.0, 0.1667, 0.0606], ["Si", 0.1667, 0.5, 0.0972], ["Si", 0.3333, 0.8333, 0.0972], ["Si", 0.1667, 1.0, 0.0972], ["Si", 0.3333, 0.3333, 0.0972], ["Si", 0.5, 0.6667, 0.0972], ["Si", 0.5, 0.1667, 0.0972], ["Si", 0.6667, 0.5, 0.0972], ["Si", 0.8333, 0.8333, 0.0972], ["Si", 0.6667, 1.0, 0.0972], ["Si", 0.8333, 0.3333, 0.0972], ["Si", 0.0, 0.6667, 0.0972], ["Si", 0.0, 0.1667, 0.0972], ["C", 0.1667, 0.6667, 0.1094], ["C", 0.3333, 0.0, 0.1094], ["C", 0.1667, 0.1667, 0.1094], ["C", 0.3333, 0.5, 0.1094], ["C", 0.5, 0.8333, 0.1094], ["C", 0.5, 0.3333, 0.1094], ["C", 0.6667, 0.6667, 0.1094], ["C", 0.8333, 0.0, 0.1094], ["C", 0.6667, 0.1667, 0.1094], ["C", 0.8333, 0.5, 0.1094], ["C", 0.0, 0.8333, 0.1094], ["C", 0.0, 0.3333, 0.1094], ["Si", 0.1667, 0.6667, 0.1458], ["Si", 0.3333, 0.0, 0.1458], ["Si", 0.1667, 0.1667, 0.1458], ["Si", 0.3333, 0.5, 0.1458], ["Si", 0.5, 0.8333, 0.1458], ["Si", 0.5, 0.3333, 0.1458], ["Si", 0.6667, 0.6667, 0.1458], ["Si", 0.8333, 0.0, 0.1458], ["Si", 0.6667, 0.1667, 0.1458], ["Si", 0.8333, 0.5, 0.1458], ["Si", 0.0, 0.8333, 0.1458], ["Si", 0.0, 0.3333, 0.1458], ["C", 1.0, 0.5, 0.1578], ["C", 0.1667, 0.8333, 0.1578], ["C", 0.0, 0.0, 0.1578], ["C", 0.1667, 0.3333, 0.1578], ["C", 0.3333, 0.6667, 0.1578], ["C", 0.3333, 0.1667, 0.1578], ["C", 0.5, 0.5, 0.1578], ["C", 0.6667, 0.8333, 0.1578], ["C", 0.5, 1.0, 0.1578], ["C", 0.6667, 0.3333, 0.1578], ["C", 0.8333, 0.6667, 0.1578], ["C", 0.8333, 0.1667, 0.1578], ["Si", 1.0, 0.5, 0.1944], ["Si", 0.1667, 0.8333, 0.1944], ["Si", 0.0, 0.0, 0.1944], ["Si", 0.1667, 0.3333, 0.1944], ["Si", 0.3333, 0.6667, 0.1944], ["Si", 0.3333, 0.1667, 0.1944], ["Si", 0.5, 0.5, 0.1944], ["Si", 0.6667, 0.8333, 0.1944], ["Si", 0.5, 1.0, 0.1944], ["Si", 0.6667, 0.3333, 0.1944], ["Si", 0.8333, 0.6667, 0.1944], ["Si", 0.8333, 0.1667, 0.1944], ["C", 0.1667, 0.6667, 0.2066], ["C", 0.3333, 0.0, 0.2066], ["C", 0.1667, 0.1667, 0.2066], ["C", 0.3333, 0.5, 0.2066], ["C", 0.5, 0.8333, 0.2066], ["C", 0.5, 0.3333, 0.2066], ["C", 0.6667, 0.6667, 0.2066], ["C", 0.8333, 0.0, 0.2066], ["C", 0.6667, 0.1667, 0.2066], ["C", 0.8333, 0.5, 0.2066], ["C", 0.0, 0.8333, 0.2066], ["C", 0.0, 0.3333, 0.2066], ["H", 0.1667, 0.6667, 0.2272], ["H", 0.3333, 0.0, 0.2272], ["H", 0.1667, 0.1667, 0.2272], ["H", 0.3333, 0.5, 0.2272], ["H", 0.5, 0.8333, 0.2272], ["H", 0.5, 0.3333, 0.2272], ["H", 0.6667, 0.6667, 0.2272], ["H", 0.8333, 0.0, 0.2272], ["H", 0.6667, 0.1667, 0.2272], ["H", 0.8333, 0.5, 0.2272], ["H", 0.0, 0.8333, 0.2272], ["H", 0.0, 0.3333, 0.2272], ["Sr", 0.6516, 0.2939, 0.6536], ["O", 0.1097, 0.4957, 0.7315], ["Sr", 0.0375, 0.9653, 0.7325], ["O", 0.6165, 0.3942, 0.7866], ["O", 0.475, 0.305, 0.6835], ["Sr", 0.4615, 0.2719, 0.8723], ["Sr", 0.6128, 0.0449, 0.8275], ["O", 0.3558, 0.6752, 0.9665], ["O", 0.5115, 0.5071, 0.5616], ["O", 0.2153, 0.0544, 0.8579], ["Sr", 0.0519, 0.5425, 0.6468], ["Sr", 0.8364, 0.4692, 0.869], ["O", 0.8601, 0.0606, 0.7393], ["O", 0.8367, 0.1581, 0.9661], ["Sr", 0.8716, 0.6071, 0.9443], ["Sr", 0.801, 0.5134, 0.594], ["O", 0.9908, 0.4959, 0.5617], ["O", 0.5741, 0.8585, 0.9205], ["O", 0.9602, 0.0193, 0.5606], ["O", 0.5055, 0.038, 0.6339], ["O", 0.6343, 0.5195, 0.8596], ["Sr", 0.455, 0.4875, 0.7691], ["Sr", 0.6521, 0.9394, 0.7672], ["Sr", 0.0379, 0.6613, 0.7096], ["O", 0.2642, 0.1326, 0.6177], ["O", 0.2536, 0.7574, 0.6783], ["Sr", 0.3335, 0.5979, 0.7059], ["O", 0.016, 0.9865, 0.9684], ["Ta", 0.6799, 0.2854, 0.768], ["O", 0.4559, 0.4581, 0.7234], ["Sr", 0.4746, 0.9596, 0.8891], ["O", 0.8623, 0.4587, 0.6799], ["Sr", 0.4023, 0.4384, 0.6499], ["Sr", 0.1386, 0.4939, 0.9372], ["O", 0.779, 0.3919, 0.739], ["O", 0.0199, 0.7181, 0.621], ["O", 0.67, 0.3727, 0.9679], ["O", 0.4761, 0.8024, 0.7347], ["O", 0.5505, 0.9997, 0.5606], ["Sr", 0.8995, 0.2511, 0.5771], ["Sr", 0.2888, 0.988, 0.9434], ["Ta", 0.53, 0.6959, 0.9418], ["O", 0.7814, 0.2185, 0.7881], ["Sr", 0.2668, 0.9945, 0.6541], ["O", 0.3237, 0.1674, 0.5614], ["O", 0.1669, 0.837, 0.7428], ["Sr", 0.8633, 0.9844, 0.937], ["Sr", 0.7007, 0.8771, 0.7047], ["O", 0.6228, 0.4761, 0.6278], ["Sr", 0.1751, 0.8674, 0.8251], ["O", 0.2141, 0.2269, 0.7404], ["O", 0.2861, 0.5625, 0.6242], ["O", 0.7255, 0.0819, 0.6809], ["Sr", 0.4143, 0.67, 0.8223], ["Sr", 0.6268, 0.7555, 0.5798], ["Sr", 0.3885, 0.97, 0.719], ["Sr", 0.7758, 0.7114, 0.649], ["O", 0.1483, 0.3397, 0.5612], ["Sr", 0.7363, 0.6031, 0.8172], ["O", 0.1686, 0.1226, 0.914], ["O", 0.9844, 0.4924, 0.9689], ["O", 0.4729, 0.1805, 0.9149], ["O", 0.6918, 0.6863, 0.9289], ["O", 0.9652, 0.6583, 0.8346], ["O", 0.6145, 0.7188, 0.794], ["Sr", 0.8907, 0.2786, 0.7082], ["Sr", 0.0657, 0.9289, 0.5918], ["Ta", 0.1153, 0.9803, 0.8893], ["O", 0.533, 0.1128, 0.7558], ["O", 0.8957, 0.4574, 0.9135], ["O", 0.8631, 0.7669, 0.7021], ["Sr", 0.7633, 0.0828, 0.6374], ["O", 0.5485, 0.669, 0.673], ["O", 0.182, 0.3365, 0.9667], ["O", 0.2145, 0.3389, 0.6864], ["O", 0.1805, 0.8404, 0.5625], ["O", 0.6739, 0.3156, 0.562], ["O", 0.3871, 0.5457, 0.9208], ["O", 0.8585, 0.3258, 0.6176], ["Sr", 0.3768, 0.3296, 0.9391], ["O", 0.1258, 0.7937, 0.9685], ["O", 0.8279, 0.6949, 0.5625], ["O", 0.3744, 0.6818, 0.5603], ["Sr", 0.6548, 0.7289, 0.8823], ["O", 0.4982, 0.0224, 0.9668], ["Sr", 0.257, 0.7041, 0.766], ["Sr", 0.1936, 0.6546, 0.5887], ["Sr", 0.6847, 0.5098, 0.7064], ["O", 0.1881, 0.8647, 0.9016], ["O", 0.6169, 0.1876, 0.8609], ["Sr", 0.6963, 0.2276, 0.9373], ["Ta", 0.3104, 0.273, 0.7074], ["O", 0.5102, 0.5276, 0.9686], ["O", 0.3765, 0.8589, 0.8074], ["O", 0.7266, 0.8604, 0.6201], ["O", 0.9148, 0.8913, 0.89], ["O", 0.5476, 0.8456, 0.8571], ["O", 0.2349, 0.0688, 0.6996], ["Sr", 0.0606, 0.3109, 0.7635], ["Sr", 0.4512, 0.7899, 0.6471], ["O", 0.2594, 0.497, 0.788], ["Sr", 0.3206, 0.3462, 0.5903], ["Sr", 0.4723, 0.1197, 0.5913], ["O", 0.6691, 0.8328, 0.9694]]}, "structure_after_r2scan": {"lattice_angstrom": [[9.228, 5.328, 0.0], [-9.228, 5.328, 0.0], [0.0, 0.0, 51.812]], "sites_fractional": [["Si", 0.9953, 0.5012, 0.5307], ["Si", 0.1721, 0.8363, 0.5325], ["Si", 0.9966, 0.0028, 0.5309], ["Si", 0.1635, 0.3319, 0.5302], ["Si", 0.337, 0.6641, 0.5304], ["Si", 0.3326, 0.1665, 0.5303], ["Si", 0.4962, 0.494, 0.5307], ["Si", 0.6638, 0.8325, 0.5196], ["Si", 0.5127, 0.999, 0.5304], ["Si", 0.6654, 0.3314, 0.5306], ["Si", 0.8357, 0.6715, 0.5315], ["Si", 0.8315, 0.1676, 0.5187], ["C", 0.1674, 0.6661, 0.5188], ["C", 0.34, 0.0002, 0.5188], ["C", 0.1639, 0.1657, 0.5175], ["C", 0.332, 0.4969, 0.5174], ["C", 0.4975, 0.8311, 0.5154], ["C", 0.5004, 0.3323, 0.5174], ["C", 0.6661, 0.6658, 0.5175], ["C", 0.8325, 0.9998, 0.5149], ["C", 0.6658, 0.1677, 0.5155], ["C", 0.831, 0.5023, 0.518], ["C", 0.0028, 0.8369, 0.5189], ["C", 0.9991, 0.3352, 0.5165], ["Si", 0.1663, 0.6666, 0.4817], ["Si", 0.3344, 0.9997, 0.4818], ["Si", 0.167, 0.1661, 0.4812], ["Si", 0.3327, 0.4982, 0.4812], ["Si", 0.4975, 0.8323, 0.4793], ["Si", 0.4996, 0.3332, 0.4812], ["Si", 0.666, 0.6648, 0.48], ["Si", 0.8344, 0.9997, 0.4782], ["Si", 0.6649, 0.1674, 0.4793], ["Si", 0.8333, 0.5013, 0.4814], ["Si", 0.0021, 0.8342, 0.4818], ["Si", 0.0011, 0.3354, 0.4796], ["C", 0.1667, 0.5, 0.4683], ["C", 0.3333, 0.8333, 0.4683], ["C", 0.1667, 1.0, 0.4683], ["C", 0.3333, 0.3333, 0.4683], ["C", 0.5, 0.6667, 0.4683], ["C", 0.5, 0.1667, 0.4683], ["C", 0.6667, 0.5, 0.4683], ["C", 0.8333, 0.8333, 0.4683], ["C", 0.6667, 1.0, 0.4683], ["C", 0.8333, 0.3333, 0.4683], ["C", 0.0, 0.6667, 0.4683], ["C", 0.0, 0.1667, 0.4683], ["Si", 0.1667, 0.5, 0.4317], ["Si", 0.3333, 0.8333, 0.4317], ["Si", 0.1667, 1.0, 0.4317], ["Si", 0.3333, 0.3333, 0.4317], ["Si", 0.5, 0.6667, 0.4317], ["Si", 0.5, 0.1667, 0.4317], ["Si", 0.6667, 0.5, 0.4317], ["Si", 0.8333, 0.8333, 0.4317], ["Si", 0.6667, 1.0, 0.4317], ["Si", 0.8333, 0.3333, 0.4317], ["Si", 0.0, 0.6667, 0.4317], ["Si", 0.0, 0.1667, 0.4317], ["C", 0.1667, 0.6667, 0.4195], ["C", 0.3333, 0.0, 0.4195], ["C", 0.1667, 0.1667, 0.4195], ["C", 0.3333, 0.5, 0.4195], ["C", 0.5, 0.8333, 0.4195], ["C", 0.5, 0.3333, 0.4195], ["C", 0.6667, 0.6667, 0.4195], ["C", 0.8333, 0.0, 0.4195], ["C", 0.6667, 0.1667, 0.4195], ["C", 0.8333, 0.5, 0.4195], ["C", 0.0, 0.8333, 0.4195], ["C", 0.0, 0.3333, 0.4195], ["Si", 0.1667, 0.6667, 0.3831], ["Si", 0.3333, 0.0, 0.3831], ["Si", 0.1667, 0.1667, 0.3831], ["Si", 0.3333, 0.5, 0.3831], ["Si", 0.5, 0.8333, 0.3831], ["Si", 0.5, 0.3333, 0.3831], ["Si", 0.6667, 0.6667, 0.3831], ["Si", 0.8333, 0.0, 0.3831], ["Si", 0.6667, 0.1667, 0.3831], ["Si", 0.8333, 0.5, 0.3831], ["Si", 0.0, 0.8333, 0.3831], ["Si", 0.0, 0.3333, 0.3831], ["C", 1.0, 0.5, 0.3711], ["C", 0.1667, 0.8333, 0.3711], ["C", 0.0, 0.0, 0.3711], ["C", 0.1667, 0.3333, 0.3711], ["C", 0.3333, 0.6667, 0.3711], ["C", 0.3333, 0.1667, 0.3711], ["C", 0.5, 0.5, 0.3711], ["C", 0.6667, 0.8333, 0.3711], ["C", 0.5, 1.0, 0.3711], ["C", 0.6667, 0.3333, 0.3711], ["C", 0.8333, 0.6667, 0.3711], ["C", 0.8333, 0.1667, 0.3711], ["Si", 1.0, 0.5, 0.3345], ["Si", 0.1667, 0.8333, 0.3345], ["Si", 0.0, 0.0, 0.3345], ["Si", 0.1667, 0.3333, 0.3345], ["Si", 0.3333, 0.6667, 0.3345], ["Si", 0.3333, 0.1667, 0.3345], ["Si", 0.5, 0.5, 0.3345], ["Si", 0.6667, 0.8333, 0.3345], ["Si", 0.5, 1.0, 0.3345], ["Si", 0.6667, 0.3333, 0.3345], ["Si", 0.8333, 0.6667, 0.3345], ["Si", 0.8333, 0.1667, 0.3345], ["C", 0.1667, 0.6667, 0.3224], ["C", 0.3333, 0.0, 0.3224], ["C", 0.1667, 0.1667, 0.3224], ["C", 0.3333, 0.5, 0.3224], ["C", 0.5, 0.8333, 0.3224], ["C", 0.5, 0.3333, 0.3224], ["C", 0.6667, 0.6667, 0.3224], ["C", 0.8333, 0.0, 0.3224], ["C", 0.6667, 0.1667, 0.3224], ["C", 0.8333, 0.5, 0.3224], ["C", 0.0, 0.8333, 0.3224], ["C", 0.0, 0.3333, 0.3224], ["H", 0.1667, 0.6667, 0.3017], ["H", 0.3333, 0.0, 0.3017], ["H", 0.1667, 0.1667, 0.3017], ["H", 0.3333, 0.5, 0.3017], ["H", 0.5, 0.8333, 0.3017], ["H", 0.5, 0.3333, 0.3017], ["H", 0.6667, 0.6667, 0.3017], ["H", 0.8333, 0.0, 0.3017], ["H", 0.6667, 0.1667, 0.3017], ["H", 0.8333, 0.5, 0.3017], ["H", 0.0, 0.8333, 0.3017], ["H", 0.0, 0.3333, 0.3017], ["Si", 0.0015, 0.4983, 0.9997], ["Si", 0.1557, 0.8202, 0.9987], ["Si", 0.0027, 0.9995, 0.9991], ["Si", 0.1682, 0.3363, 0.9977], ["Si", 0.3387, 0.6701, 0.998], ["Si", 0.3315, 0.1653, 0.0071], ["Si", 0.4975, 0.5032, 0.9989], ["Si", 0.6694, 0.8385, 0.0005], ["Si", 0.5012, 0.0053, 0.9975], ["Si", 0.6677, 0.3367, 0.9982], ["Si", 0.8326, 0.6677, 0.0082], ["Si", 0.8346, 0.1666, 0.997], ["C", 0.1696, 0.6649, 0.0117], ["C", 0.328, 0.995, 0.0111], ["C", 0.1662, 0.1685, 0.0121], ["C", 0.3336, 0.5018, 0.0116], ["C", 0.5016, 0.8381, 0.0113], ["C", 0.4997, 0.3352, 0.0113], ["C", 0.6644, 0.6667, 0.0126], ["C", 0.837, 0.0022, 0.0116], ["C", 0.6682, 0.17, 0.0107], ["C", 0.8335, 0.5004, 0.0126], ["C", 0.9999, 0.8337, 0.0132], ["C", 0.0004, 0.3314, 0.0113], ["Si", 0.1679, 0.6659, 0.0479], ["Si", 0.3324, 0.998, 0.0486], ["Si", 0.1656, 0.1676, 0.0489], ["Si", 0.3324, 0.5004, 0.0478], ["Si", 0.5003, 0.8349, 0.0478], ["Si", 0.5, 0.3338, 0.0488], ["Si", 0.6652, 0.6668, 0.0493], ["Si", 0.8339, 0.0012, 0.0479], ["Si", 0.6676, 0.167, 0.0473], ["Si", 0.8338, 0.499, 0.0492], ["Si", 0.0003, 0.8338, 0.0494], ["Si", 0.0005, 0.3329, 0.0476], ["C", 0.1667, 0.5, 0.0606], ["C", 0.3333, 0.8333, 0.0606], ["C", 0.1667, 1.0, 0.0606], ["C", 0.3333, 0.3333, 0.0606], ["C", 0.5, 0.6667, 0.0606], ["C", 0.5, 0.1667, 0.0606], ["C", 0.6667, 0.5, 0.0606], ["C", 0.8333, 0.8333, 0.0606], ["C", 0.6667, 1.0, 0.0606], ["C", 0.8333, 0.3333, 0.0606], ["C", 0.0, 0.6667, 0.0606], ["C", 0.0, 0.1667, 0.0606], ["Si", 0.1667, 0.5, 0.0972], ["Si", 0.3333, 0.8333, 0.0972], ["Si", 0.1667, 1.0, 0.0972], ["Si", 0.3333, 0.3333, 0.0972], ["Si", 0.5, 0.6667, 0.0972], ["Si", 0.5, 0.1667, 0.0972], ["Si", 0.6667, 0.5, 0.0972], ["Si", 0.8333, 0.8333, 0.0972], ["Si", 0.6667, 1.0, 0.0972], ["Si", 0.8333, 0.3333, 0.0972], ["Si", 0.0, 0.6667, 0.0972], ["Si", 0.0, 0.1667, 0.0972], ["C", 0.1667, 0.6667, 0.1094], ["C", 0.3333, 0.0, 0.1094], ["C", 0.1667, 0.1667, 0.1094], ["C", 0.3333, 0.5, 0.1094], ["C", 0.5, 0.8333, 0.1094], ["C", 0.5, 0.3333, 0.1094], ["C", 0.6667, 0.6667, 0.1094], ["C", 0.8333, 0.0, 0.1094], ["C", 0.6667, 0.1667, 0.1094], ["C", 0.8333, 0.5, 0.1094], ["C", 0.0, 0.8333, 0.1094], ["C", 0.0, 0.3333, 0.1094], ["Si", 0.1667, 0.6667, 0.1458], ["Si", 0.3333, 0.0, 0.1458], ["Si", 0.1667, 0.1667, 0.1458], ["Si", 0.3333, 0.5, 0.1458], ["Si", 0.5, 0.8333, 0.1458], ["Si", 0.5, 0.3333, 0.1458], ["Si", 0.6667, 0.6667, 0.1458], ["Si", 0.8333, 0.0, 0.1458], ["Si", 0.6667, 0.1667, 0.1458], ["Si", 0.8333, 0.5, 0.1458], ["Si", 0.0, 0.8333, 0.1458], ["Si", 0.0, 0.3333, 0.1458], ["C", 1.0, 0.5, 0.1578], ["C", 0.1667, 0.8333, 0.1578], ["C", 0.0, 0.0, 0.1578], ["C", 0.1667, 0.3333, 0.1578], ["C", 0.3333, 0.6667, 0.1578], ["C", 0.3333, 0.1667, 0.1578], ["C", 0.5, 0.5, 0.1578], ["C", 0.6667, 0.8333, 0.1578], ["C", 0.5, 1.0, 0.1578], ["C", 0.6667, 0.3333, 0.1578], ["C", 0.8333, 0.6667, 0.1578], ["C", 0.8333, 0.1667, 0.1578], ["Si", 1.0, 0.5, 0.1944], ["Si", 0.1667, 0.8333, 0.1944], ["Si", 0.0, 0.0, 0.1944], ["Si", 0.1667, 0.3333, 0.1944], ["Si", 0.3333, 0.6667, 0.1944], ["Si", 0.3333, 0.1667, 0.1944], ["Si", 0.5, 0.5, 0.1944], ["Si", 0.6667, 0.8333, 0.1944], ["Si", 0.5, 1.0, 0.1944], ["Si", 0.6667, 0.3333, 0.1944], ["Si", 0.8333, 0.6667, 0.1944], ["Si", 0.8333, 0.1667, 0.1944], ["C", 0.1667, 0.6667, 0.2066], ["C", 0.3333, 0.0, 0.2066], ["C", 0.1667, 0.1667, 0.2066], ["C", 0.3333, 0.5, 0.2066], ["C", 0.5, 0.8333, 0.2066], ["C", 0.5, 0.3333, 0.2066], ["C", 0.6667, 0.6667, 0.2066], ["C", 0.8333, 0.0, 0.2066], ["C", 0.6667, 0.1667, 0.2066], ["C", 0.8333, 0.5, 0.2066], ["C", 0.0, 0.8333, 0.2066], ["C", 0.0, 0.3333, 0.2066], ["H", 0.1667, 0.6667, 0.2272], ["H", 0.3333, 0.0, 0.2272], ["H", 0.1667, 0.1667, 0.2272], ["H", 0.3333, 0.5, 0.2272], ["H", 0.5, 0.8333, 0.2272], ["H", 0.5, 0.3333, 0.2272], ["H", 0.6667, 0.6667, 0.2272], ["H", 0.8333, 0.0, 0.2272], ["H", 0.6667, 0.1667, 0.2272], ["H", 0.8333, 0.5, 0.2272], ["H", 0.0, 0.8333, 0.2272], ["H", 0.0, 0.3333, 0.2272], ["Sr", 0.6165, 0.2315, 0.6501], ["O", 0.0657, 0.4107, 0.7318], ["Sr", 0.9897, 0.8828, 0.7313], ["O", 0.5775, 0.3105, 0.7864], ["O", 0.4291, 0.221, 0.6818], ["Sr", 0.4584, 0.2183, 0.8707], ["Sr", 0.5982, 0.9713, 0.8279], ["O", 0.3571, 0.6736, 0.9664], ["O", 0.5051, 0.4999, 0.5617], ["O", 0.1987, 0.0, 0.8555], ["Sr", 0.0139, 0.4767, 0.6458], ["Sr", 0.869, 0.5124, 0.8702], ["O", 0.8126, 0.9788, 0.7385], ["O", 0.8311, 0.1552, 0.9659], ["Sr", 0.8597, 0.5901, 0.9445], ["Sr", 0.775, 0.4881, 0.5937], ["O", 0.98, 0.484, 0.5617], ["O", 0.5818, 0.8623, 0.9222], ["O", 0.9525, 0.0077, 0.5606], ["O", 0.4627, 0.9662, 0.6314], ["O", 0.631, 0.4684, 0.8575], ["Sr", 0.4088, 0.3939, 0.7686], ["Sr", 0.5959, 0.852, 0.7675], ["Sr", 0.9899, 0.5728, 0.7106], ["O", 0.2376, 0.0973, 0.6186], ["O", 0.2105, 0.6762, 0.6808], ["Sr", 0.2873, 0.5133, 0.7062], ["O", 0.0246, 0.996, 0.9687], ["Ta", 0.6393, 0.2036, 0.7668], ["O", 0.4169, 0.3755, 0.7227], ["Sr", 0.4379, 0.8656, 0.8869], ["O", 0.8208, 0.3759, 0.6791], ["Sr", 0.3642, 0.366, 0.6497], ["Sr", 0.1299, 0.4914, 0.937], ["O", 0.739, 0.3117, 0.7379], ["O", 0.0049, 0.6728, 0.6213], ["O", 0.6713, 0.3645, 0.9678], ["O", 0.4238, 0.7174, 0.7348], ["O", 0.5634, 0.998, 0.5599], ["Sr", 0.8715, 0.2289, 0.5759], ["Sr", 0.2799, 0.9774, 0.9412], ["Ta", 0.5311, 0.6943, 0.9421], ["O", 0.7417, 0.1363, 0.7866], ["Sr", 0.2324, 0.9428, 0.653], ["O", 0.3263, 0.1696, 0.561], ["O", 0.113, 0.7502, 0.7444], ["Sr", 0.8652, 0.9848, 0.9379], ["Sr", 0.6528, 0.7927, 0.7052], ["O", 0.597, 0.4254, 0.6288], ["Sr", 0.1755, 0.8365, 0.8176], ["O", 0.1735, 0.1449, 0.7401], ["O", 0.2524, 0.5084, 0.6239], ["O", 0.6858, 0.9898, 0.6785], ["Sr", 0.3833, 0.5912, 0.8209], ["Sr", 0.6234, 0.7439, 0.5784], ["Sr", 0.332, 0.8805, 0.7196], ["Sr", 0.7462, 0.6567, 0.6508], ["O", 0.1385, 0.3323, 0.5608], ["Sr", 0.7186, 0.539, 0.813], ["O", 0.1117, 0.0556, 0.9104], ["O", 0.9863, 0.4946, 0.9693], ["O", 0.4556, 0.192, 0.9169], ["O", 0.6896, 0.6793, 0.929], ["O", 0.9655, 0.6315, 0.8286], ["O", 0.5751, 0.6314, 0.7919], ["Sr", 0.8411, 0.1899, 0.7067], ["Sr", 0.014, 0.8869, 0.5947], ["Ta", 0.0962, 0.9191, 0.8862], ["O", 0.4889, 0.0362, 0.754], ["O", 0.8954, 0.4455, 0.914], ["O", 0.8166, 0.683, 0.7011], ["Sr", 0.7306, 0.0168, 0.635], ["O", 0.5086, 0.6005, 0.6721], ["O", 0.1773, 0.3334, 0.9667], ["O", 0.1753, 0.2603, 0.6862], ["O", 0.1804, 0.8405, 0.5639], ["O", 0.6677, 0.3045, 0.561], ["O", 0.3863, 0.5524, 0.9195], ["O", 0.8235, 0.2695, 0.6178], ["Sr", 0.3585, 0.326, 0.9372], ["O", 0.1242, 0.7947, 0.9685], ["O", 0.8231, 0.6816, 0.5625], ["O", 0.3699, 0.6806, 0.5608], ["Sr", 0.6352, 0.6643, 0.8817], ["O", 0.4879, 0.0194, 0.967], ["Sr", 0.2056, 0.6109, 0.7662], ["Sr", 0.179, 0.6333, 0.5895], ["Sr", 0.6425, 0.4242, 0.7051], ["O", 0.1881, 0.8271, 0.9015], ["O", 0.5602, 0.0794, 0.8623], ["Sr", 0.6767, 0.2075, 0.9359], ["Ta", 0.2693, 0.1921, 0.7068], ["O", 0.5049, 0.5186, 0.9679], ["O", 0.368, 0.7922, 0.8042], ["O", 0.7618, 0.8267, 0.6168], ["O", 0.9016, 0.7856, 0.8829], ["O", 0.5202, 0.7619, 0.8559], ["O", 0.189, 0.9868, 0.6992], ["Sr", 0.0135, 0.2221, 0.763], ["Sr", 0.4027, 0.7252, 0.6505], ["O", 0.2173, 0.4106, 0.7879], ["Sr", 0.3046, 0.3301, 0.59], ["Sr", 0.4161, 0.0558, 0.5894], ["O", 0.6718, 0.8275, 0.9696]]}, "definitions": "The barrier for holes is the channel's valence edge less the insulator's, and that for electrons is the insulator's conduction edge less the channel's. By our own rule, the glass's valence edge passes over one filled level for every 20 anions, which in oxides usually puts it 0.2 to 0.7 eV under the highest, and with nitrogen can put it further. Its conduction edge passes over up to as many empty levels that are spread over fewer than ten atoms.", "run_times": ["r²SCAN and HSE06 on the channel's crystal (8 atoms): 8 s on 16 vCPUs (Intel Xeon).", "melt, quench and vibrations of the glass with PET-MAD, 6 runs (96 atoms): 1,428 to 1,767 s each on 4 vCPUs (AMD EPYC).", "r²SCAN relaxation of the glass in the DFT code, 6 runs (96 atoms): 435 to 819 s each on 16 vCPUs (Intel Xeon).", "levels of the glass in the DFT code, once with HSE06 and twice with dielectric-dependent PBE0, 6 runs (96 atoms): 365 to 717 s each on 16 vCPUs (Intel Xeon).", "melt and quench of the insulator on the channel with PET-MAD, 10 runs (272 atoms): 841 to 1,869 s each on 16 vCPUs (AMD EPYC, Intel Xeon).", "r²SCAN relaxation of the stack in the DFT code, 10 runs (368 atoms): 264 to 881 s each on 16 vCPUs (Intel Xeon)."]}